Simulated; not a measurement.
{"formula": "NdNpO2I2", "space_group": "P4mm", "property": "effective masses", "method": {"name": "r²SCAN+rVV10 without spin–orbit coupling or phonons, as the bare bands' conductivity masses, averaged over each edge's carriers at 300 K", "program": "Our DFT code and BoltzTraP2 26.3.1"}, "notes": ["A carrier's mass is the harmonic mean over directions.", "The distance to the next band is the least at one k-point, among the states within 0.1 eV of the edge.", "The masses are averaged over magnetic domains.", "Real 4f levels, which are left out, can lie within the gap, and then take the place of a band edge.", "The moments are held in their order, which a real crystal may have lost at 300 K. Another order, even of nearly the same energy, can halve or double a heavy mass.", "Values are capped at 50 mₑ. A heavier mass is only rough, and the interpolation's noise can make it far too light.", "In reality an actinide's 5f bands are much changed by spin–orbit coupling and by correlation, which are left out, so the figures for any edge that is made of them are only a rough guide.", "The remaining notes are on the crystal's structure and ground state.", "Nd is calculated as trivalent, with its 4f electrons held in the core, so their moment and levels are left out. Its PAW file is pslibrary's, regenerated with an added f projector that was set by agreement with VASP.", "A partly filled 5f shell has several states in r²SCAN, and a calculation can end in one that is up to 0.1 eV per atom above the lowest, with another gap and another ranking of the magnetic orders.", "The ground state's moments on neptunium are the spins alone, without the orbital moments that spin–orbit coupling brings. The real moments on neptunium, and their order, may be quite different, or they may vanish.", "r²SCAN puts the filled 5f levels of neptunium too high and the empty ones too low, so the real gap may be much wider than r²SCAN's, as it was by 1.5 to 2 eV in our tests of three dioxides.", "r²SCAN+rVV10 can choose the wrong magnetic order, or give one to a crystal that really has none."], "caution": "Some of these results are doubtful; see the notes after them.", "structure": {"cell": {"a": 4.05, "c": 9.172}, "sites": [["Nd", "1a", 0, 0, 0], ["Np", "1b", 0.5, 0.5, 0.2597], ["O", "2c", 0.5, 0, 0.1283], ["I", "1a", 0, 0, 0.4563], ["I", "1b", 0.5, 0.5, 0.796]], "relaxed_in": "r²SCAN+rVV10", "starting_structure": "a calculated one from the Open Quantum Materials Database"}, "values": {"electron_mass_mₑ": 5.5, "electron_masses_by_direction_mₑ": {"in the ab plane": 6.3, "along c": 4.3}, "electron_density_of_states_mass_mₑ": 4.3, "effective_density_of_conduction_states_at_300_K_per_cm3": 2.2e+20, "distance_to_the_next_conduction_band_of_its_spin_eV": 0.1, "hole_mass_mₑ": 23, "hole_masses_by_direction_mₑ": {"in the ab plane": 16, "along c": "over 50"}, "hole_density_of_states_mass_mₑ": 17, "effective_density_of_valence_states_at_300_K_per_cm3": 1.8e+21, "distance_to_the_next_valence_band_of_its_spin_eV": 0.02}, "ground_state": {"method": "r²SCAN+rVV10", "program": "our DFT code", "energy_above_hull_meV_per_atom": 27, "magnetic_order_without_4f_moments": "antiferromagnetic"}, "notes_on_the_results": {"notes": ["Holes: 15.5 mₑ in the ab plane and 470 along c, with a harmonic mean of 22.9. Their density-of-states mass, with all bands and valleys, is 17.3 mₑ. At the edge's own wavevector, the next band of its spin lies 0.13 eV lower. Among the states within 0.1 eV of the edge, that vertical distance falls to about 0.02 eV.", "The gap of these bands, 1.33 eV, is well under HSE06's, 3.11, so their edges may be other states than the real ones, or have other shapes.", "The magnetic cell is twice as large as the crystal's primitive cell. That folds the bands, so the next band can be the same one, brought from another wavevector."], "on_the_method": {"known_error": "We have no test on magnets or on bands as narrow as its electrons' and holes', whose masses depend strongly on the functional, and whose real carriers often hop as small polarons."}}, "run_times": {"this_property": ["Our DFT code, r²SCAN+rVV10 single point with band energies, 5 runs (12 atoms, 128 k-points, spin-polarised): from 18 s (bands at 6 k-points) to 3.5 min (bands at 320 k-points) on 16 vCPUs, summing to 9.2 min.", "BoltzTraP2, band interpolation and Boltzmann transport (12 atoms, 16 bands, 228 irreducible k-points): 6 s on 4 vCPUs (Intel Xeon).", "Together these used 2.5 vCPU-hours."]}}